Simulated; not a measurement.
{"material": "amorphous H₄₀N₃₀B₂₀Si₁₀ at 2.261 g/cm³", "nominal_atomic_percent": {"B": 20.0, "H": 40.0, "N": 30.0, "Si": 10.0}, "how_its_cells_were_made": "Learned potentials (NEPs) cooled 6 melts of about 140 atoms (starting temperature 3600 to 3900 K) at 7.8 to 33 K/ps, at the stated density. Of several coolings of each, the amorphous one of lowest energy was annealed by the learned potential PET-MAD. The amorphous ones were 6 from the NEP fitted to PBEsol. VASP, in r²SCAN+rVV10 without spin, then relaxed each glass's atoms at 0 K. Springs hindered gas molecules from forming while it was hot. The density is an input. So fast a quench leaves far more dangling bonds than a real film has, and the composition may really crystallise or unmix.", "cell": "Number 1 of 6. One cell's values scatter about the glass's.", "atoms_in_the_cell": {"B": 28, "H": 56, "N": 42, "Si": 14}, "structure": {"method": "A learned potential's quench, last relaxed in r²SCAN+rVV10 by our DFT code.", "cubic_cell_side_angstrom": 9.948, "positions_angstrom": {"B": [[2.67, 3.86, 0.46], [6.96, 2.32, 6.71], [2.74, 5.18, 6.2], [8.97, 5.4, 3.15], [8.22, 6.37, 4.43], [0.28, 0.41, 4.2], [9.94, 0.52, 6.04], [0.96, 6.71, 4.84], [2.85, 0.45, 3.92], [5.03, 9.7, 9.64], [4.96, 1.3, 3.21], [7.86, 4.06, 8.38], [7.43, 4.53, 5.86], [5.37, 7.76, 8.2], [3.72, 1.89, 9.69], [6.09, 3.0, 4.48], [4.35, 6.1, 4.55], [5.79, 7.62, 0.95], [6.26, 0.63, 5.06], [6.27, 0.0, 7.39], [7.36, 9.55, 0.88], [7.48, 8.01, 2.87], [3.65, 3.79, 8.04], [9.31, 9.12, 1.29], [3.83, 6.83, 9.41], [9.04, 8.72, 8.78], [4.69, 6.08, 7.08], [4.77, 5.78, 2.12]], "H": [[1.59, 2.22, 6.52], [9.7, 7.28, 3.29], [8.25, 5.88, 9.38], [7.75, 3.31, 2.16], [8.99, 3.84, 8.68], [3.92, 9.29, 9.84], [1.66, 0.95, 1.46], [5.51, 9.38, 3.57], [7.37, 3.61, 0.42], [7.07, 6.15, 2.02], [9.77, 0.29, 1.36], [1.68, 4.48, 0.18], [3.24, 1.06, 1.98], [1.84, 9.29, 9.78], [0.15, 5.76, 7.93], [2.42, 6.41, 3.31], [5.45, 9.51, 1.69], [9.42, 8.02, 6.96], [2.85, 7.6, 4.33], [2.86, 8.65, 1.78], [0.18, 9.18, 8.67], [2.91, 9.58, 7.84], [0.6, 1.28, 5.14], [3.44, 5.73, 9.68], [3.88, 7.65, 1.88], [0.56, 6.55, 9.49], [0.94, 3.13, 8.42], [3.16, 7.63, 0.02], [8.08, 0.07, 2.96], [8.41, 2.5, 4.26], [1.37, 4.76, 3.06], [7.02, 1.59, 1.57], [1.96, 6.21, 1.47], [0.8, 7.54, 5.69], [9.73, 2.75, 0.49], [9.87, 3.63, 6.71], [4.69, 1.98, 7.37], [0.21, 3.16, 4.82], [0.86, 0.1, 6.74], [9.14, 1.46, 8.55], [8.41, 1.45, 0.74], [6.62, 4.97, 4.02], [5.59, 4.27, 7.42], [9.29, 4.61, 1.13], [2.71, 8.26, 5.94], [1.39, 7.65, 7.87], [3.16, 9.9, 5.89], [7.91, 7.14, 1.04], [8.37, 9.39, 4.97], [9.15, 1.3, 6.46], [9.57, 1.06, 3.47], [5.62, 3.97, 1.53], [9.75, 8.5, 5.18], [0.05, 2.8, 2.52], [4.93, 7.65, 3.49], [1.88, 3.19, 2.15]], "N": [[1.39, 5.4, 5.52], [5.47, 6.97, 9.55], [4.01, 5.63, 5.84], [5.22, 2.69, 3.35], [4.78, 7.18, 1.92], [6.48, 1.98, 5.41], [6.05, 7.02, 6.92], [7.42, 3.64, 7.0], [6.87, 3.52, 9.48], [6.57, 4.28, 4.76], [5.9, 9.14, 0.86], [9.67, 6.53, 3.99], [6.35, 9.53, 6.0], [7.37, 7.62, 4.24], [5.48, 4.91, 1.2], [9.29, 5.51, 1.61], [1.55, 9.84, 3.66], [8.65, 7.98, 7.61], [3.51, 3.31, 9.44], [7.58, 5.59, 8.67], [4.19, 5.29, 3.35], [3.36, 0.71, 5.25], [0.34, 8.08, 1.71], [5.61, 9.18, 8.35], [2.82, 3.37, 1.82], [7.43, 1.17, 0.73], [7.99, 9.25, 2.31], [4.98, 4.86, 7.99], [5.91, 0.35, 3.69], [4.04, 2.69, 7.08], [3.94, 7.16, 7.9], [2.47, 4.54, 7.42], [7.14, 7.11, 1.71], [2.72, 3.22, 4.51], [3.71, 0.74, 2.81], [9.37, 9.44, 5.07], [8.41, 8.86, 0.08], [2.05, 7.22, 3.81], [4.75, 7.5, 4.51], [4.97, 1.27, 9.74], [8.18, 5.76, 5.85], [6.82, 1.31, 7.75]], "Si": [[2.67, 8.2, 7.4], [0.59, 6.52, 1.01], [7.72, 6.61, 7.26], [1.68, 8.54, 2.61], [1.25, 4.08, 4.35], [8.83, 3.44, 3.22], [0.79, 4.72, 7.14], [6.48, 1.85, 9.32], [0.34, 2.07, 9.23], [3.77, 3.62, 3.23], [6.12, 7.95, 5.41], [2.93, 2.22, 5.91], [5.88, 5.23, 9.48], [2.05, 0.78, 0.04]]}}, "density": {"method": "It's an input.", "g_per_cm3": 2.26}, "pressure": {"method": "The static pressure at that density, in r²SCAN+rVV10 by our DFT code.", "known_error": "It was within 1.5 GPa of VASP's in 19 films. It depends on the quench, and isn't a prediction of a deposited film's stress.", "caution": "Some of these results are doubtful; see the notes after them.", "gpa": 11.6, "notes_on_the_results": {"caution": ["At this density the quenched network is strongly compressed, so the values below aren't those of a film that is free of stress."]}}, "thermal_conductivity": {"method": "Calculated by the harmonic theory of Allen and Feldman, in r²SCAN+rVV10 without spin, by our plane-wave PAW DFT code. That relaxed the cell's atoms again at its volume, to 0.003 eV/Å, and found its force constants by perturbation theory, at 500 eV and the k-point (¼, ¼, ¼). They were interpolated to 4×4×4 wavevectors, with the long-ranged forces of the Born charges. A mode's diffusivity sums its couplings to the others by the heat flux, and we gave that sum's delta function a Gaussian's standard deviation of 2 meV, which is four spacings of the lower half of the modes. The modes have Bose–Einstein statistics, and the structure is frozen at every temperature. Anharmonicity, the long free paths of sound waves, any electrons' heat and a film's interfaces are left out.", "known_error": "It failed its check, and can read far too low. For 17 films of silicon nitride, silicon and carbon at room temperature, it gave a median 0.7 of the measured value, and 0.4 to 1.0 for eight in ten. It told them apart no better than one constant does. Hydrogenated silicon came out at a third of the measured value, and a bulk diamond-like carbon at under a tenth. Three carbon films read 0.8 to 1.5 at room temperature, and 0.4 to 0.9 at 100 K.", "cautions": ["Some of these results are doubtful; see the notes after them."], "at_300_k_w_per_m_k": 0.924, "along_x_y_and_z_at_300_k_w_per_m_k": [0.67, 1.0, 1.1], "by_temperature_w_per_m_k": {"100 K": 0.352, "150 K": 0.538, "200 K": 0.691, "250 K": 0.819, "300 K": 0.924, "400 K": 1.08, "500 K": 1.19, "600 K": 1.26}, "notes_on_the_results": {"cautions": ["In this cell, halving or doubling the Gaussian changes the value at 100 K by 12%."]}}, "dielectric_response": {"method": "Perturbation theory in r²SCAN+rVV10 by our DFT code, on a shifted 2×2×2 mesh, with the ions' part from the harmonic modes at Γ. One soft mode can dominate that part in a cell.", "known_error": "These weren't checked against measurements, and defect levels in a quenched cell's gap can inflate them. In 16 cells the electronic constant was a median 7% above that of a method in VASP, and the static one 11%.", "electronic_dielectric_constant": 4.06, "static_dielectric_constant": 6.85, "mean_born_charges_e": {"B": 1.75, "H": -0.04, "N": -1.99, "Si": 2.64}}, "run_times": ["r²SCAN+rVV10 relaxation, perturbation theory with a field and Allen–Feldman sums in our DFT code (140 atoms): 662 s on 16 vCPUs (AMD EPYC)."]}